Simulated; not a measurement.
{"formula": "Ba2MnPd3Sb4", "space_group": "P-4m2", "property": "magnetic moments under pressure", "method": {"name": "r²SCAN+rVV10, from cells of slightly less and more volume with the shape and atoms relaxed, at 0 K", "program": "dft", "known_error": "In our tests of r²SCAN on three strongly magnetic metals, the net moment's fall with pressure was within 12% of the measured one in two of them, but three times too small in YFe₂, and in 29 crystals whose d ln m/d ln V was 1 or more, another meta-GGA found no magnetic order in half, and typically differed by a factor of two in the rest."}, "notes": ["The values leave out spin–orbit coupling.", "The remaining notes are on the crystal's structure and ground state.", "r²SCAN+rVV10 can give a metal moments that are too large, or that the real one lacks, and can choose the wrong order."], "caution": "The crystal's structure or ground state is in some doubt; see the notes after the results.", "structure": {"cell": {"a": 4.713, "c": 11.041}, "sites": [["Ba", "2g", 0, 0.5, 0.2501], ["Mn", "1a", 0, 0, 0], ["Pd", "1b", 0.5, 0.5, 0], ["Pd", "2g", 0, 0.5, 0.6214], ["Sb", "1c", 0.5, 0.5, 0.5], ["Sb", "1d", 0, 0, 0.5], ["Sb", "2g", 0, 0.5, 0.8694]], "relaxed_in": "r²SCAN+rVV10", "starting_structure": "a calculated one from the Alexandria database"}, "values": {"log_moment_slope_with_log_volume": 0.39, "hydrostatic_bulk_modulus_GPa": 74.6}, "ground_state": {"method": "r²SCAN+rVV10", "program": "dft", "energy_above_hull_meV_per_atom": 0, "magnetic_order": "antiferromagnetic", "kind_of_order_is_decided_in_this_method": false}, "notes_on_the_results": {"notes": ["With 2% less and more volume (steps of 0.02 in ln V), and the shape and atoms relaxed, in the same magnetic order, the pressure changes by +1.57 and −1.42 GPa, which is a bulk modulus of 74.6 GPa. Each 1% of volume changes a by 0.34% and c by 0.32%.", "The integral of the spin density's size, which is 0.50 μB per atom, changes by −0.78% when squeezed and by +0.76% when stretched, so d ln m/d ln V is 0.39.", "The remaining notes are on the crystal's structure and ground state.", "The magnetic order is undecided, since the lowest states are too close to rank with confidence."]}, "run_times": {"this_property": ["r²SCAN+rVV10 relaxation in a fixed cell, 5 runs (20 atoms, 256 k-points, spin-polarised): from 50 s (1 step) to 1.8 min (3 steps) on 16 vCPUs (AMD EPYC), summing to 6.8 min."]}}